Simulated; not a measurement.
{"formula": "Cu2ZnTiS4", "space_group": "I-42m", "property": "large polarons", "method": {"name": "r²SCAN, by Fröhlich's model and Feynman's solution of it, from the band masses, the Born charges and the vibrations at Γ", "program": "dft", "known_error": "In our tests on six simple semiconductors and halides, the electrons' coupling lay within 20% of the value that follows from measurements in five (listed by Devreese, arXiv:cond-mat/0004497) and was half of it in CuCl (whose measured phonon we took from memory), and holes, edges of d or f bands and compounds of Pb, Bi or Po weren't tested."}, "notes": ["Masses are in electron masses, at the polar phonons' energy from each band edge, and α is the Fröhlich coupling. The model leaves out short-range forces, which can trap a carrier whatever its α.", "Here k is in the reciprocal vectors of the cell that is given.", "The remaining notes are on the crystal's structure and ground state.", "r²SCAN puts Cu's and Ag's filled d levels too high, so such a compound's gap is typically 0.6 to 1.1 eV too narrow, and can close."], "caution": "Some of these results are doubtful; see the notes after them.", "structure": {"cell": {"a": 5.353, "c": 10.512}, "sites": [["Cu", "4d", 0, 0.5, 0.25], ["Zn", "2a", 0, 0, 0], ["Ti", "2b", 0, 0, 0.5], ["S", "8i", 0.2464, 0.2464, 0.3727]], "relaxed_in": "r²SCAN", "starting_structure": "a calculated one from the Alexandria database"}, "values": {"electron_frohlich_coupling": 0.525, "electron_polaron_binding_meV": 21, "electron_polaron_mass_m_e": 1.3, "hole_frohlich_coupling": null, "hole_polaron_binding_meV": null, "hole_polaron_mass_m_e": null, "mean_longitudinal_polar_phonon_meV": 39}, "ground_state": {"method": "r²SCAN", "program": "dft", "energy_above_hull_meV_per_atom": 37, "magnetic_order": "none"}, "notes_on_the_results": {"notes": ["ε∞ is 9.91 and ε₀ is 13.2, and 1/ε∞ − 1/ε₀, as a mean over directions, is 0.0252. The longitudinal polar modes that screen most lie between 20 and 54 meV.", "Electrons, at Γ: the conductivity mass is 1.2, and α uses ⟨√m⟩² = 1.2. Summed over the polar modes, α is 0.52, and with a mean phonon of 39 meV the length √(ħ/2mω) is 8.9 Å. The polaron is bound by 20.6 meV, and its mass is 1.3. With the band's anisotropy, the coupling is taken to add to the polaron's mass as α = 0.59 would in a round band.", "Holes, at the zone-boundary point k = (0.5, 0.5, 0): the conductivity mass is 2.1, and α uses ⟨√m⟩² = 2.6. Summed over the polar modes, α is 0.74, and with a mean phonon of 39 meV the length √(ħ/2mω) is 6.1 Å. The polaron is bound by 29.4 meV, and its mass is 2.5. With the band's anisotropy, the coupling is taken to add to the polaron's mass as α = 0.88 would in a round band. By direction and band, the masses run from about 1.5 to 11 or more, so one mass stands for them only roughly. None of these numbers for the holes counts as a value, since in r²SCAN another valley at the zone-boundary point k = (0, 0, 1), or a flat stretch of the band, lies within 0.05 eV of their edge, and the model leaves that out.", "With so narrow a calculated gap, ε∞ and a light band's mass can be far off, and the polarons' values with them."]}, "run_times": {"this_property": ["r²SCAN DFPT Γ-point phonons, permittivity and Born charges with their ground state (8 atoms, 147 k-points, further k-points of its own for the field's response): 23 s on 16 vCPUs (AMD EPYC).", "r²SCAN single point with band energies, 4 runs (8 atoms, 147 k-points): from 7 s (bands at 3 k-points) to 9 s (bands at 49 k-points) on 4 vCPUs, summing to 32 s.", "Together these used 8.3 vCPU-minutes."]}}